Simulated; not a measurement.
{"formula": "BaMgSn", "space_group": "P6_3/mmc", "property": "spin–orbit splittings at the band edges", "method": {"name": "r²SCAN with spin–orbit coupling", "program": "dft", "known_error": "In our tests on 11 semiconductors with no atom heavier than tellurium, r²SCAN's split-off energies were typically 5% under the measured ones (in Carrier and Wei, arXiv:cond-mat/0403409), while its gaps are usually too narrow, and its spin splittings have had only one test against measurement (Sakano et al., arXiv:1205.3005)."}, "notes": ["The bands, and so the gap, were made self-consistent with spin–orbit coupling, with no atom moved."], "caution": "The crystal's structure or ground state is in some doubt; see the notes after the results.", "values": {"r²SCAN_gap_without_the_coupling_eV": 0.06, "r²SCAN_gap_with_the_coupling_eV": 0.0}, "structure": {"cell": {"a": 4.956, "c": 19.995}, "sites": [["Ba", "2a", 0, 0, 0], ["Ba", "2b", 0, 0, 0.25], ["Mg", "4f", "1/3", "2/3", 0.1222], ["Sn", "4f", "1/3", "2/3", 0.623]], "relaxed_in": "r²SCAN", "starting_structure": "a calculated one from the Alexandria database"}, "ground_state": {"method": "r²SCAN", "program": "dft", "energy_above_hull_meV_per_atom": 91, "magnetic_order": "none"}, "notes_on_the_results": {"notes": ["With the coupling any gap is under 0.05 eV in this functional, so there are no band edges to tell of.", "The remaining notes are on the crystal's structure and ground state.", "The crystal lies 91 meV per atom above another structure of this formula, in space group P4/nmm.", "In r²SCAN, a gap as narrow as this crystal's is often half the real one, or less.", "Spin–orbit coupling takes the ground state's density of states at the Fermi level from 0.00 to 0.08 per eV per atom."]}, "run_times": {"this_property": ["r²SCAN+SOC single point with band energies (12 atoms, 98 k-points, with a search for the band edges over many further k-points): 23 s on 16 vCPUs (Intel Xeon)."]}}